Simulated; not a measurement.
{"formula": "Nb2CAs", "space_group": "P6_3/mmc", "property": "the elastic constants, and the bulk, shear and Young's moduli", "method": {"name": "small strains, starting from the crystal as relaxed in vdW-DF2", "program": "VASP 6.6.1", "run_in": "vdW-DF2", "as_run": ["VASP strained the relaxed crystal, in vdW-DF2."], "in_general": "The cell is strained slightly along each independent direction, its atoms are relaxed, and the elastic constants are read from the stresses, in the ground state's own method and magnetic order. The moduli are Hill's means for a dense polycrystal at 0 K. They say how a perfect crystal gives at first, and nothing of when it yields or breaks. Our DFT code, VASP or ABINIT gives the forces and stresses, and our own scripts fit the constants to them. Outside our DFT code they also relax the atoms, and they correct VASP's stress for its cutoff."}, "notes": ["VASP strained the relaxed crystal, in vdW-DF2."], "structure": {"cell": {"a": 3.434, "c": 12.156}, "sites": [["Nb", "4f", "1/3", "2/3", 0.5927], ["C", "2a", 0, 0, 0], ["As", "2c", "1/3", "2/3", 0.25]], "relaxed_in": "vdW-DF2", "starting_structure": "a calculated one from the Materials Project"}, "values": {"bulk_modulus_in_GPa": 167, "shear_modulus_in_GPa": 100, "Young's_modulus_in_GPa": 249}, "notes_on_the_results": {"notes": ["Elastic constants in GPa (atoms relaxed under strains of about 2%, x along a and y in the plane of a and b): C₁₁ = 273, C₁₂ = 97.9, C₁₃ = 117, C₃₃ = 291, C₄₄ = 126.", "A polycrystal, by Hill's mean: bulk modulus 167 GPa, shear modulus 99.7 GPa, Young's modulus 249 GPa, Poisson's ratio 0.25."]}, "run_times": {"this_calculation": ["The learned potential PET-OMat, finite-difference Hessian to precondition DFT's relaxation, 4 runs (8 atoms): 10 to 11 s each on 4 vCPUs (AMD EPYC), summing to 41 s.", "VASP, vdW-DF2 relaxation in a fixed cell for the elastic constants, 4 runs (8 atoms, 2,400 k-points): from 3.1 min (2 steps) to 70 min (4 steps) on 16 vCPUs, summing to 2.4 h.", "Together these used 38 vCPU-hours."]}}